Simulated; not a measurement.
{"formula": "Dy(H2PO2)3", "space_group": "C2/m", "property": "orbital make-up of the electronic states", "method": {"name": "r²SCAN+rVV10, with Löwdin's projections of the states", "program": "our DFT code", "known_error": "In our tests on 61 crystals, our DFT code and VASP agreed within 0.05 eV on a centre and 1 point on a share nine times in ten, but another choice of orbitals often changes a share by 10 to 60% of itself, and typically moves a centre by 0.1 eV, or by 0.3 for an early metal's d and 0.7 for a metal's p."}, "notes": ["Our DFT code projects the states on free atoms' orbitals, made orthogonal by Löwdin's method, and our own script averages over energy, so counts and shares are approximate.", "A shell's centre is the mean energy of the middle 80% of its filled states, over all its element's atoms, and its marks are the means around their 10% and 90% points. Its count includes its share of the bonds, so a formally empty shell has one too.", "What a shell has below the lowest energy that is counted, as in the 2s bands of N, O and F, is left out, so its count can be short.", "Energies are from the valence-band top, and states are counted down to −12 eV. A shell may have gaps between its marks, so its centre is a mean and needn't be a level. Weight in a distant band can pull a mark far out, and the centre too.", "The shares of the highest filled and the lowest empty state are means over any states that are degenerate with them. Those within 0.3 eV can differ, since a flatter band nearby can outweigh that state.", "The d shell of Dy is wide enough to take in part of the neighbours' states, so its weight in the filled states can be too high.", "The remaining notes are on the crystal's structure and ground state.", "Dy is calculated as trivalent, with its 4f electrons held in the core, so their moment and levels are left out. Its PAW file is pslibrary's, regenerated with an added f projector that was set by agreement with VASP.", "The gap in r²SCAN+rVV10 is usually too narrow, but the 4f levels that are left out, above all Pr's and Tb's, can really lie inside a wide gap, and make the real one narrower still."], "caution": "Some of these results are doubtful; see the notes after them.", "values": {"filled_shells": {"Dy 5d": {"electrons_per_atom": 1.2, "centre_eV": -3.33, "lower_mark_eV": -6.4, "upper_mark_eV": -1.2}, "H 1s": {"electrons_per_atom": 1.0, "centre_eV": -3.94, "lower_mark_eV": -8.7, "upper_mark_eV": -0.4}, "P 3p": {"electrons_per_atom": 1.9, "centre_eV": -4.83, "lower_mark_eV": -7.2, "upper_mark_eV": -3.4}, "O 2p": {"electrons_per_atom": 5.0, "centre_eV": -2.36, "lower_mark_eV": -5.3, "upper_mark_eV": -0.6}}, "shares_within_0.3_eV_of_the_valence_band_top_percent": {"O 2p": 62, "H 1s": 30, "P 3p": 3, "Dy 5d": 1, "the rest": 4}, "shares_within_0.3_eV_of_the_conduction_band_bottom_percent": {"P 3p": 32, "H 1s": 17, "O 2p": 6, "Dy 5d": 4, "the rest": 40}, "shares_of_the_highest_filled_state_percent": {"O 2p": 67, "H 1s": 27, "P 3p": 2, "the rest": 4}, "shares_of_the_lowest_empty_state_percent": {"P 3p": 29, "H 1s": 16, "O 2p": 6, "Dy 5d": 1, "the rest": 49}}, "structure": {"cell": {"a": 13.755, "b": 5.733, "c": 11.86, "beta": 121.88}, "sites": [["Dy", "2a", 0, 0, 0], ["Dy", "2c", 0, 0, 0.5], ["H", "4i", 0.2029, 0, 0.3887], ["H", "4i", 0.2829, 0, 0.2664], ["H", "4i", 0.3238, 0, 0.6464], ["H", "4i", 0.5152, 0, 0.7668], ["H", "8j", 0.2384, 0.1941, 0.8739], ["P", "4i", 0.1694, 0, 0.8566], ["P", "4i", 0.3093, 0, 0.3985], ["P", "4i", 0.4178, 0, 0.7779], ["O", "4i", 0.0657, 0, 0.7168], ["O", "4i", 0.1459, 0, 0.9679], ["O", "8j", 0.0847, 0.2762, 0.1562], ["O", "8j", 0.1287, 0.2755, 0.5353]], "relaxed_in": "r²SCAN+rVV10", "starting_structure": "a calculated one from the Materials Project"}, "ground_state": {"method": "r²SCAN+rVV10", "program": "our DFT code", "energy_above_hull_meV_per_atom": 75, "magnetic_order_without_4f_moments": "none"}, "notes_on_the_results": {"notes": ["The rest of the states lies in shells that aren't named, such as most elements' outer s, or in no orbital, as between the atoms. At the conduction-band bottom it is so large that the named shells are a poor description. Most metals' empty p shells aren't projected on, so their neighbours' counts and shares take in part of that weight."]}, "run_times": {"this_property": ["Our DFT code, r²SCAN+rVV10 single point with density of states (32 atoms, 5×5×5 k-mesh, 11×11×11 k-mesh for the density of states): 2.0 min on 16 vCPUs (AMD EPYC)."]}}